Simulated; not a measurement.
{"formula": "Ru2TiSi", "space_group": "Fm-3m", "property": "relaxed structure and ground state", "method": {"name": "LAK", "program": "VASP 6.6.1", "in_general": "The crystal is relaxed with density functional theory in VASP, a plane-wave PAW code, using LAK, a meta-GGA functional, with spin. DFT starts from a learned potential's guess (PET-MAD or PET-OMat) where that lies near the starting structure, and from the starting structure too where the guess goes far. A few collinear magnetic orders are tried wherever a moment survives, and the relaxation keeps the starting symmetry unless such an order lowers it. All this is at 0 K, for perfectly ordered crystals, without zero-point energy, spin–orbit coupling, a Hubbard U or long-range dispersion forces. VASP gives the energies, forces and stresses, and our own optimiser moves the atoms and the cell, with the stress corrected for the finite cutoff."}, "values": {"volume_Å3_per_atom": 13.59, "density_g_per_cm3": 8.49, "formation_energy_eV_per_atom": -0.974, "band_gap_eV": 0.26, "least_direct_gap_eV": 0.83, "magnetic_order": "none"}, "structure": {"cell": {"a": 6.014}, "sites": [["Ru", "8c", 0.25, 0.25, 0.25], ["Ti", "4a", 0, 0, 0], ["Si", "4b", 0.5, 0.5, 0.5]], "relaxed_in": "LAK", "starting_structure": "a calculated one from the Materials Cloud three-dimensional crystals database, as copied in the data set Massive Atomic Diversity", "before_relaxation": {"space_group": "Fm-3m", "cell": {"a": 5.933}, "sites": [["Ru", "8c", 0.25, 0.25, 0.25], ["Ti", "4a", 0, 0, 0], ["Si", "4b", 0.5, 0.5, 0.5]]}}, "notes_on_the_results": {"notes": ["Relaxed Ru₂TiSi: space group Fm-3m, 4 atoms in the primitive cell, 13.59 Å³ per atom, 8.49 g/cm³", "Neighbours: Ru has 4 Ti at 2.60 Å, 4 Si at 2.60 Å and 6 Ru at 3.01 Å. Ti has 8 Ru at 2.60 Å and 6 Si at 3.01 Å. Si has 8 Ru at 2.60 Å and 6 Ti at 3.01 Å.", "Formation energy: −0.974 eV per atom, from hcp Ru (space group P6_3/mmc), ω-Ti (space group P6/mmm, ferrimagnetic in LAK, unlike the real metal; LAK puts this form 16 meV per atom lower than hcp Ti) and Si (space group Fd-3m).", "Magnetism: no moments survive from a start with parallel spins.", "Band gap (LAK): 0.26 eV, indirect, from Γ to X. The least direct gap is 0.83 eV, at Γ."]}, "run_times": {"this_calculation": ["The learned potential PET-MAD, first guess at the structure, which DFT may not use (4 atoms): 12 s on 4 vCPUs (Intel Xeon).", "VASP, LAK single point, 3 runs (4 atoms): from 36 s (5×5×5 k-mesh, spin-polarised, light settings) to 44 s (8×8×8 k-mesh) on 4 vCPUs (AMD EPYC), summing to 2.0 min.", "The learned potential PET-OMat, finite-difference Hessian to precondition DFT's relaxation (4 atoms): 7 s on 4 vCPUs (AMD EPYC).", "VASP, LAK relaxation (4 atoms, 6×6×6 k-mesh, 3 steps): 76 s on 4 vCPUs (AMD EPYC).", "VASP, LAK single point with band energies (4 atoms, 7×7×7 k-mesh, bands at 90 k-points): 2.4 min on 4 vCPUs (AMD EPYC).", "Together these used 24 vCPU-minutes."]}}